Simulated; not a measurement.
{"formula": "CaHfTiPt2", "space_group": "I-4m2", "property": "optical response and colour of a metal", "method": {"name": "r²SCAN", "program": "dft", "known_error": "In our tests on 21 metals, its reflectance near 633 nm missed the measured one by 4 percentage points in the median, but by 19 to 28 in copper, TiN and AuAl₂, and in an earlier test by 38 in VN."}, "notes": ["The spectrum is that of independent particles, without local fields or spin–orbit coupling. The free electrons' damping isn't calculated, but taken as 0.1 eV. The transitions between bands are smeared by 0.1 eV, and their lifetimes, which would smooth peaks and dips, are left out.", "A reflectance is a flat surface's at normal incidence, and the colour is that of its mirror reflection in daylight. They and ε are means over polarisations. The film is free-standing and has that mean ε, and the sunlight is AM1.5G. The sphere is far smaller than the wavelength, and a value for a range is a mean over photon energy.", "The lowest plasmon is taken as the first energy at which ε₁ rises through zero with an ε₂ under 2, or under 5 if that zero is sharp. The strongest peak of energy loss can lie far higher. Over 8 eV ε₁ often grazes zero, so the plasmon can be many eV wide, and another zero could have counted. Its energy hasn't been tested against measurement."], "values": {"unscreened_plasma_energy_of_free_electrons_eV": 2.94, "least_unscreened_plasma_energy_over_polarisations_eV": 2.74, "polarisation_of_plasmon_and_onset": "along c", "lowest_plasmon_eV": 10.91, "interband_onset_eV": null, "reflectance_percent": {"450 nm": 37, "550 nm": 45, "633 nm": 44, "650 nm": 44}, "permittivity_at_633_nm": {"ε1": 2.2, "ε2": 13}, "interband_ε2": {"0.5 eV": 53, "0.75 eV": 44, "1 eV": 26, "1.25 eV": 22, "1.5 eV": 16, "2 eV": 13, "3 eV": 7.4, "5 eV": 9.8}, "colour_CIELAB": {"L*": 73, "a*": -4, "b*": 7, "C*": 8}, "sunlight_absorbed_by_an_opaque_piece_percent": 50, "daylight_through_a_10_nm_film_percent": 34, "width_of_hyperbolic_range_eV": 0.0, "absorption_of_a_small_sphere_in_water_um2_per_um3": {"400 to 700 nm": 20, "700 to 1350 nm": 7.4}, "mean_interband_ε2_from_800_to_2500_nm": 31}, "structure": {"cell": {"a": 4.471, "c": 10.713}, "sites": [["Ca", "2a", 0, 0, 0], ["Hf", "2c", 0, 0.5, 0.25], ["Ti", "2d", 0, 0.5, 0.75], ["Pt", "4e", 0, 0, 0.3772]], "relaxed_in": "r²SCAN", "starting_structure": "a calculated one from the Alexandria database"}, "ground_state": {"method": "r²SCAN", "program": "dft", "energy_above_hull_meV_per_atom": 75, "magnetic_order": "none"}, "notes_on_the_results": {"notes": ["The free electrons' plasma energy is 2.94 eV (2.7 across c and 3.3 along c). The plasmon is given for light polarised along c, where the crystal conducts best. That polarisation's ε₁ first rises through zero at 1.90 eV, but with an ε₂ of 13 that is too damped to count as a plasmon. The lowest zero that is sharp, or has little loss, is the plasmon at 10.91 eV.", "Up to 8 eV, the mean ε₂ of the transitions between bands has a local peak of 11 at 5.2 eV. For light polarised along c, the ε₂ of the transitions between bands is already over 1 at 0.3 eV, the lowest energy that is looked at, so no onset is given. A clear window, in which it stays under 1 just above the plasmon, is looked for only where the plasmon lies under 5 eV.", "At 633 nm, depending on the polarisation, it reflects 42% across c and 46% along c, a contrast of 4 points.", "Between 0.5 and 5 eV, a small sphere of it in water absorbs with its most prominent peak at 3.36 eV, where its cross-section for each volume is 28 μm² per μm³ and ε is −0.51 + 8.8i for the polarisation that absorbs most. By 5 eV that cross-section has risen further, to 40. The sphere's plasmon needs ε₁ near −3.5 and a small ε₂.", "From 4.51 eV to 5.85 eV, ε₁ is negative for one polarisation and positive for another, and that is the widest of several such stretches. But to count as hyperbolic it has to be larger in size than ε₂ in both, and no such range is 0.05 eV wide. Within that stretch it comes nearest at 4.88 eV, where ε is 5.3 + 9.6i across c and −1.6 + 7.9i along c."]}, "run_times": {"this_property": ["r²SCAN single point with independent-particle optics (5 atoms, 576 k-points, 99 bands, k·p interpolation between the k-points): 1.8 min on 4 vCPUs (Intel Xeon)."]}}